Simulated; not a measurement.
{"formula": "GdPdIn", "space_group": "P-62m", "property": "magnetic ground state among collinear orders", "method": {"name": "r²SCAN", "program": "dft", "known_error": "On compounds whose moments are Gd's in our tests, it told rightly whether a magnet has a net moment or is an antiferromagnet in 74 of 88, and gave a net moment to 14 of the 68 antiferromagnets. Its competing phases and elements may have used one too. Put on one zero, their energies agreed within 0.13 meV per atom in nine of ten, but about one magnetic run in fifty ended in another state."}, "notes": ["The moments are spins alone, and a site's is that within a sphere whose radius is about 0.4 of its atom's shortest bond.", "r²SCAN can choose the wrong magnetic order in a metal."], "caution": "Some of these results are doubtful; see the notes after them.", "values": {"magnetic_order": "ferromagnetic", "kind_of_order_is_decided_in_this_method": true, "net_moment_μB_per_formula_unit": 7.46, "magnetisation_T": 1.31, "site_moments_μB": {"Gd": 7.14}, "spin_polarisation_at_fermi_level_percent": -11, "list_of_orders": [{"order": "parallel spins", "energy_meV_per_magnetic_atom": 0}, {"order": "spins opposed in none of the Gd–Gd pairs at 3.95 Å, 2/3 at 4.01 Å and 2/3 at 5.43 Å", "energy_meV_per_magnetic_atom": 8.6}, {"order": "spins opposed in all of the Gd–Gd pairs at 3.95 Å, 2/3 at 4.01 Å and none at 5.43 Å", "energy_meV_per_magnetic_atom": 9.5}, {"order": "spins opposed in all of the Gd–Gd pairs at 3.95 Å, 2/3 at 4.01 Å and 2/3 at 5.43 Å", "energy_meV_per_magnetic_atom": 13.1}]}, "structure": {"cell": {"a": 7.685, "c": 3.906}, "sites": [["Gd", "3f", 0.4095, 0, 0], ["Pd", "1a", 0, 0, 0], ["Pd", "2d", "1/3", "2/3", 0.5], ["In", "3g", 0.7441, 0, 0.5]], "relaxed_in": "r²SCAN", "starting_structure": "a calculated one from the Materials Project"}, "measured": ["The measured magnetic order is ferromagnetic, by magnetisation measurements, at low temperature (quoted by Gupta and Suresh, arXiv:1408.3238, 2014).", "A real order can be non-collinear, or repeat over a longer distance than any of the few arrangements that are calculated."], "ground_state": {"method": "r²SCAN", "program": "dft", "energy_above_hull_meV_per_atom": 0}, "notes_on_the_results": {"notes": ["By their coarse meshes of k-points, the list's energies can be several meV off.", "The polarisation is averaged over about 0.1 eV, and is negative since it favours the minority spin.", "This is the lowest state found from eight collinear starts. The list's distances and energies, per Gd, are from rougher runs with fewer k-points, on the structure relaxed from parallel spins. With the two compared states relaxed and with the full k-points, the best other state lies 7.4 meV per Gd higher. The list leaves out further states, from +13.4 up."]}}